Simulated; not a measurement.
{"formula": "K2Sn2Se5", "space_group": "C2/c", "property": "band gap under pressure", "method": {"name": "r²SCAN+rVV10, from cells of slightly less and more volume with the shape and atoms relaxed, at 0 K", "program": "dft", "known_error": "In our tests of r²SCAN on nine mostly stiff crystals without moments, the gap's dE/d ln V was on average 1.0 eV from the measured one and its dE/dP 7 meV per GPa, though a soft crystal's error per GPa can be many times that."}, "notes": ["The slopes leave out spin–orbit coupling, which can change them.", "The remaining notes are on the crystal's structure and ground state.", "The gap in r²SCAN+rVV10 is typically 20 to 30% too narrow, by our tests."], "caution": "Some of these results are doubtful; see the notes after them.", "values": {"gap_slope_with_pressure_meV_per_GPa": null, "gap_slope_with_log_volume_eV": null, "least_direct_gap_slope_with_log_volume_eV": 1.94, "hydrostatic_bulk_modulus_GPa": 24.7}, "structure": {"cell": {"a": 11.564, "b": 8.068, "c": 12.033, "beta": 108.19}, "sites": [["K", "8f", 0.2331, 0.1656, 0.3193], ["Sn", "8f", 0.0946, 0.3453, 0.941], ["Se", "4e", 0, 0.8282, 0.25], ["Se", "8f", 0.0205, 0.3622, 0.1219], ["Se", "8f", 0.1948, 0.042, 0.0394]], "relaxed_in": "r²SCAN+rVV10", "starting_structure": "a calculated one from the Materials Project"}, "ground_state": {"method": "r²SCAN+rVV10", "program": "dft", "energy_above_hull_meV_per_atom": 0, "band_gap_eV": 1.28, "band_gap_with_spin_orbit_eV": 1.28, "magnetic_order": "none"}, "notes_on_the_results": {"notes": ["With 2% less and more volume (steps of 0.02 in ln V), and the shape and atoms relaxed, the pressure changes by +0.52 and −0.47 GPa, which is a bulk modulus of 24.7 GPa. Each 1% of volume changes a by 0.29%, b by 0.57% and c by 0.15%, and the angles too.", "The r²SCAN+rVV10 gap changes by −26 meV when squeezed and by −9 meV when stretched. Those make no single slope. The squeezed side alone gives a dE/d ln V of 1.28 eV and the stretched side −0.44, and neither counts as a result.", "The least direct gap changes by −40 meV when squeezed and by +38 meV when stretched, so its dE/d ln V is 1.94 eV and its dE/dP is −78.5 meV per GPa."]}, "run_times": {"this_property": ["r²SCAN+rVV10 relaxation in a fixed cell, 9 runs (18 atoms, 72 k-points): from 10 s (1 step) to 70 s (6 steps) on 16 vCPUs, summing to 5.8 min.", "r²SCAN+rVV10 single point with band energies, 3 runs (18 atoms, 24 k-points): from 10 s (bands at 44 k-points) to 21 s (bands at 35 k-points) on 16 vCPUs, summing to 41 s.", "Together these used 1.7 vCPU-hours."]}}